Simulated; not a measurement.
{"formula": "Zn8Se7S", "space_group": "F-43m", "property": "point defect", "of": {"defect": "S vacancy"}, "method": {"name": "DD-RSH-CAM supercell at one k-point, with the atoms relaxed from where r²SCAN left them after a search in PBEsol, and corrected for its size, with r²SCAN's changes of energy in a larger supercell of 128 atoms", "program": "VASP 6.6.1, with our DFT code for the band gap and the permittivities, and pydefect 0.10.1 for the correction", "known_error": "Seven anion vacancies' levels were 0.2 eV from measured ones on average; those tests had no larger supercell and no relaxation in the hybrid."}, "notes": ["Charges from +2 to 0 were calculated, in a supercell of 64 atoms whose images lie 11.3 Å apart. There, at one mean-value k-point, away from Γ, VASP relaxed seven defect structures with PBEsol, and then, with r²SCAN, the best at each charge that the defect held. A relaxation stops, often at its first step in the second functional, once it is predicted to gain under 4 meV more in the first or 8 meV in the second, and that gain is counted. One that runs out of steps may have up to 50 meV left. The size correction (after Kumagai and Oba) uses a static permittivity of 9.4.", "The remaining notes are on the crystal's structure and ground state.", "The gap in r²SCAN is typically 20 to 30% too narrow, by our tests."], "caution": "Some of these results are doubtful; see the notes after them.", "values": {"stable_charges": null, "transition_levels": null}, "structure": {"cell": {"a": 11.264}, "sites": [["Zn", "16e", 0.1252, 0.1252, 0.1252], ["Zn", "16e", 0.6216, 0.6216, 0.6216], ["Se", "4a", 0, 0, 0], ["Se", "24g", 0.5006, 0.25, 0.25], ["S", "4b", 0.5, 0.5, 0.5]], "relaxed_in": "r²SCAN", "starting_structure": "an ordered model of a disordered alloy, made by putting other elements into a structure from the Materials Project or the Crystallography Open Database and relaxing it with the learned potential PET-OMat"}, "ground_state": {"method": "r²SCAN", "program": "our DFT code", "energy_above_hull_meV_per_atom": 5, "magnetic_order": "none"}, "notes_on_the_results": {"notes": ["VASP then relaxed the perfect cell and three of the defect's structures in DD-RSH-CAM, on the same lattice. The perfect cell's atoms moved by up to 0.02 Å, which gained 0.04 eV, and the defect's structures were given the same moves beforehand. The valence-band top is the perfect cell's highest level, moved by r²SCAN's step from its k-point to the true top. The gap of 3.05 eV is DD-RSH-CAM's by our DFT code on r²SCAN's structure, less the 0.05 eV by which relaxing narrowed it at the cell's k-point. DD-RSH-CAM's share of exact exchange falls from 100% at short range to 16% at long range, which is the inverse of the crystal's electronic permittivity, and is half way between at 0.4 Å.", "With r²SCAN, VASP also relaxed the states that are stable or nearly so in a larger supercell, of 128 atoms whose images lie 15.9 Å apart, and corrected them likewise. That changed their energies by −0.01 eV at +2, +0.02 eV at +1 and 0.00 eV at 0. DD-RSH-CAM wasn't run in that cell, and its energies at those charges are given the same changes.", "Its levels in DD-RSH-CAM aren't settled, since the perfect crystal itself gains 0.27 eV in that hybrid, on r²SCAN's lattice, by the distortion that the defect sets off.", "Counting from the valence-band top, the study from r²SCAN's energies, in HSE06's gap of 2.5 eV, has (+2/0) at 1.43 eV. That puts (+2/0) 1.04 eV below HSE06's conduction-band bottom.", "These further numbers aren't settled. By DD-RSH-CAM's own states, at +2, +1 and 0, (+2/0) lies 1.38 eV below the conduction-band bottom."]}, "run_times": {"this_property": ["Our DFT code, r²SCAN DFPT permittivity and Born charges with their ground state (16 atoms, 4×4×4 k-mesh, further k-points of its own for the field's response): 32 s on 16 vCPUs (AMD EPYC).", "Our DFT code, RPA@r²SCAN dielectric matrix at one q-point with its ground state (16 atoms, 1 k-point, 1,490 empty bands, 150 eV screening cutoff): 21 s on 16 vCPUs (AMD EPYC).", "Our DFT code, DD-RSH-CAM single point (16 atoms, 3×3×3 k-mesh): 41 s on 16 vCPUs (AMD EPYC).", "Our DFT code, DD-RSH-CAM's screened stand-in single point with band energies (16 atoms, 3×3×3 k-mesh, bands at 1 k-point): 57 s on 16 vCPUs (AMD EPYC).", "Our DFT code, r²SCAN single point (16 atoms, 3×3×3 k-mesh): 11 s on 4 vCPUs (AMD EPYC).", "Our DFT code, HSE06 single point with band energies (16 atoms, 3×3×3 k-mesh, bands at 1 k-point): 40 s on 16 vCPUs (AMD EPYC).", "Our DFT code, r²SCAN single point with band energies (16 atoms, 4×4×4 k-mesh, bands at 4 k-points): 17 s on 4 vCPUs (AMD EPYC).", "Our DFT code, r²SCAN DFPT Γ-point phonons, permittivity and Born charges with their ground state (16 atoms, 4×4×4 k-mesh, further k-points of its own for the field's response): 63 s on 16 vCPUs (AMD EPYC).", "pydefect, finite-size charge corrections, 10 runs: 2 to 3 s each on 4 vCPUs (AMD EPYC), summing to 24 s.", "Its runs, timed or not, include those on the perfect crystal, and the semilocal search for the defect's structures."]}}